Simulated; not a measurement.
{"step": "PH* → H* + P*", "face": "Ir(111)", "about": "Part of a network of reactions for the thermal atomic layer deposition of Ir on itself. The slab was cut from the crystal at rev-vdW-DF2's lattice (a = 3.859 Å), and is 11.1 Å thick, with its lowest 67% of atoms held. In rev-vdW-DF2's tests of this slab with Cl, CO and an adatom, a finer k-mesh than the energies' moved an energy of adsorption by up to 0.02 eV (1.0%), a wider cell (where the site was the same) by 0.05 eV (2.3%), and more held layers by 0.06 eV (2.9%), where the percentages are of those energies' mean size.", "method": "Plane-wave PAW DFT in our DFT code. rev-vdW-DF2 made the structures and vibrations, from starts that learned potentials proposed, and r²SCAN+rVV10, optB88-vdW and RPBE are single points on those structures. optB88-vdW is close kin to rev-vdW-DF2, so their agreement shows little, and RPBE has no dispersion, so it binds large fragments too weakly. A star marks what is adsorbed. Each fragment is alone in its cell on a clean face, where a film that grows is crowded and rough. Energies are electronic, with no zero-point energy unless they say so. The slab is Ir96, with its lowest 64 atoms held, in a cell of 1.03 nm² by 27.5 Å, with a dipole correction. Its k-mesh is 2×2 shifted for structures and 3×3 shifted for energies, which are extrapolated from a Gaussian smearing of 0.2 eV. Each energy had a search for lower electronic states. rev-vdW-DF2's also tested for a magnet, and the other methods have spin only where it found one. Wavenumbers are with the slab held still, so by the reduced mass the stretch of a bond to one of its atoms is too low, by up to about half where that atom is much the lighter. Reactants and products are each at their lowest found, and apart, from runs that aren't among those timed here. Atoms count as bonded within 1.22 times the sum of their covalent radii plus 0.1 Å, and hollows of different stacking aren't told apart.", "search": "The learned potential PET-MAD began 18 scans and 40 guesses with the bonds half made, and refined the lowest, which it also tried at 24 other places. Another learned potential climbed from 32 copies of the lowest tops. DFT tried 2 of the lowest paths, and a lower one may exist. Moves between sites and conformers are taken to be faster than the step. One calculator jumped between all these structures, which is the likely cause of any warning on its trajectory's energy.", "known_errors": ["Against 15 barriers of small molecules on Ru, Rh, Ir and NiAl, derived from measurements (three are those of functionals that match molecular beams, one of them RPBE), the mean absolute error was 0.41 eV (46% of the mean size) in rev-vdW-DF2, 0.50 (55%) in r²SCAN+rVV10, 0.35 (39%) in optB88-vdW and 0.16 (18%) in RPBE. On average rev-vdW-DF2 put the 7 from the gas 0.56 eV (77%) too low, the 5 splittings on the surface 0.29 eV (31%) too low and the 3 recombinations 0.28 eV (22%) too high. In rev-vdW-DF2, 29 differences between them of over 0.2 eV (0.87 on average) were 58% off, and 86% had the right sign. So rev-vdW-DF2 missed our pass mark (0.2 eV and 25%, with differences under 50% off and 85% right in sign). RPBE met it. Trends between faces are barely tested. No measured case had a halogen, a precursor or a large ligand, or was on Mo or a silicide.", "A random 162 steps were searched again on PET-MAD alone, about three times as hard and from another seed. In rev-vdW-DF2 its top was over 0.1 eV lower (about 14% of a typical barrier) in 24, and that much higher in 11. Only 10 of the lower ones were converged saddles that lead to the products, and those were at most 0.5 eV lower.", "As a test of the program alone, VASP made r²SCAN+rVV10 single points on the same structures for 1099 steps of smaller fragments without spin. Its barriers differed from our DFT code's by a mean 0.004 eV (0.6% of their mean size), and by at most 0.03."], "outcome": "The top is a saddle that was converged on DFT's forces, with a negative curvature along its mode. DFT relaxations from its two sides gave the structures before and after it. Those could stop at 0.05 eV/Å, so either may be a shelf and no true minimum. The saddle's mode hardly changes the reacting P–H distance, so it's mainly another motion, such as a turn, a slide or an approach to the slab.", "top_above_the_reactants_eV": {"rev-vdW-DF2": 0.4, "r²SCAN+rVV10": 0.48, "optB88-vdW": 0.4, "RPBE": 0.42, "range": "0.08 eV, 19% of their mean size (0.08 eV without RPBE)"}, "reaction_energy_eV": {"rev-vdW-DF2": -0.58, "r²SCAN+rVV10": -0.56, "optB88-vdW": -0.58, "RPBE": -0.52, "range": "0.06 eV, 11% of their mean size (0.02 eV without RPBE)", "signs": "agree"}, "rates": {"about": "By transition-state theory, at kT/h over the highest in free energy of the top and the two sides, with no tunnelling, diffusion or count of equivalent paths. Where two fragments meet, a constant is per site, and is to be multiplied by both coverages. The adsorbate's atoms vibrate harmonically on a rigid slab, with imaginary modes and those under 50 cm⁻¹ raised to that, which understates the entropy of what is loosely bound.", "°C": [200, 300, 400], "forward": {"rev-vdW-DF2_zero_point_change_to_the_top_eV": -0.05, "rev-vdW-DF2_prefactor_over_the_top_at_300_°C_per_s": "1.1e+13", "log10_rate_constant_per_s": {"rev-vdW-DF2": [9.2, 9.9, 10.4], "r²SCAN+rVV10": [8.4, 9.3, 9.9], "optB88-vdW": [9.2, 9.9, 10.4], "RPBE": [9.0, 9.8, 10.3], "range": [0.8, 0.6, 0.5], "range_without_RPBE": [0.8, 0.6, 0.5]}}, "backward": {"rev-vdW-DF2_zero_point_change_to_the_top_eV": -0.02, "rev-vdW-DF2_prefactor_over_the_top_at_300_°C_per_s": "7.0e+12", "log10_rate_constant_per_s": {"rev-vdW-DF2": [2.6, 4.4, 5.7], "r²SCAN+rVV10": [2.0, 3.9, 5.3], "optB88-vdW": [2.5, 4.3, 5.6], "RPBE": [3.0, 4.7, 5.9], "range": [1.0, 0.8, 0.6], "range_without_RPBE": [0.6, 0.5, 0.4]}}}, "in_rev-vdW-DF2": {"apart": {"PH*": "P to 3 Ir", "H*": "H to 1 Ir", "P*": "P to 3 Ir"}, "along_the_path": {"before": {"eV_against_the_top_on_the_structures_mesh": -0.41, "parting_P1–H2_Å": 1.43, "bonded": "P to 3 Ir"}, "top": {"eV_against_the_top_on_the_structures_mesh": 0.0, "parting_P1–H2_Å": 1.46, "bonded": "P to 3 Ir"}, "after": {"eV_against_the_top_on_the_structures_mesh": -0.78, "parting_P1–H2_Å": 2.59, "bonded": "P to 3 Ir; H to 1 Ir"}}, "at_the_top": {"bonds_to_the_slab_Å": {"P1–Ir(s)": [2.28, 2.28, 2.42]}, "own_bonds_Å": {"P1–H2": 1.46}, "bader_charge_e": 0.18, "bader_charges_e": {"P1": 0.47, "H2": -0.29}, "work_function_eV": {"clean": 5.75, "with_it": 5.42}, "d_band_centre_of_the_bonded_atoms_when_clean_eV": -2.13, "largest_move_of_a_slab_atom_Å": 0.13, "wavenumbers_cm-1": "580i 193 269 353 528 2108", "structure_Å": "P1 0.00 0.00 1.72; H2 -1.06 -0.61 2.50; Ir(s) -1.54 -0.88 0.06; Ir(s) 1.31 -0.91 0.09; Ir(s) -0.14 1.58 0.09"}}, "run_times": ["a search for a fragment's poses with the learned potential PET-MAD (98 atoms): 116 s on 16 vCPUs (AMD EPYC).", "a search for a step's saddles with the learned potential PET-MAD (98 atoms): 1,108 s on 16 vCPUs (AMD EPYC).", "rev-vdW-DF2 search for a saddle and its ends in our DFT code, with the learned potential PET-MAD choosing the steps (98 atoms): 1,285 s on 16 vCPUs (AMD EPYC).", "rev-vdW-DF2 relaxation of a slab in our DFT code (96 atoms): 58 s on 16 vCPUs (AMD EPYC).", "rev-vdW-DF2 single point on a slab in our DFT code, with a search for lower electronic states, 3 runs (96 to 98 atoms): 30 to 935 s each on 16 vCPUs (AMD EPYC).", "r²SCAN+rVV10 single point on a slab in our DFT code, with a search for lower electronic states, 2 runs (96 to 98 atoms): 206 to 525 s each on 16 vCPUs (AMD EPYC, Intel Xeon).", "optB88-vdW single point on a slab in our DFT code, with a search for lower electronic states, 2 runs (96 to 98 atoms): 52 to 124 s each on 16 vCPUs (AMD EPYC, Intel Xeon).", "RPBE single point on a slab in our DFT code, with a search for lower electronic states, 2 runs (96 to 98 atoms): 39 to 68 s each on 16 vCPUs (AMD EPYC).", "searches for saddles and their ends with a learned potential, and not DFT (98 atoms): 17 s on one shared H100.", "rev-vdW-DF2 force constants of an adsorbate by finite differences in our DFT code (98 atoms): 377 s on 16 vCPUs (AMD EPYC)."]}